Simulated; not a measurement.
{"formula": "Pb3As2Te2S4", "space_group": "R-3m", "property": "Bader charges", "method": {"name": "r²SCAN+rVV10, with Bader's analysis of the density", "program": "our DFT code", "known_error": "In our tests on over 100 crystals, our DFT code's and VASP's mean charges of an element differed by 0.01 e in the median, and by about 0.3 e at most, in perchlorates, where our DFT code's match a calculation with all the electrons."}, "notes": ["Sites are numbered by element in the order of the structure's list, and are given only where an element's atoms differ by 0.05 e or more.", "A Bader charge is not an oxidation state: in a salt it's usually smaller, and in an alloy it also counts how the atoms share the space.", "Our own script averages the atoms' charges, and gives any maximum of the density on a bond between two like atoms of a non-metal or metalloid to those atoms.", "The values leave out spin–orbit coupling.", "The remaining notes are on the crystal's structure and ground state.", "The ground state's two gaps alone don't show whether spin–orbit coupling has inverted the bands.", "Without spin–orbit coupling, the gap in r²SCAN+rVV10 of a compound of Pb, Bi or Po can be far wider than the real one, as it is in PbTe and Bi₂Te₃.", "With spin–orbit coupling a gap in r²SCAN+rVV10 is usually too narrow, unless the bands are inverted, so it needn't be nearer the real one than the gap without."], "values": {"mean_charges_e": {"Pb": 1.04, "As": 0.44, "Te": -0.11, "S": -0.95}, "charges_of_unlike_sites_e": {"S1": -0.86, "S2": -1.04}, "mean_basin_volumes_Å3": {"Pb": 23.6, "As": 19.5, "Te": 36.0, "S": 25.8}}, "structure": {"cell": {"a": 4.052, "c": 60.168}, "sites": [["Pb", "3a", 0, 0, 0], ["Pb", "6c", 0, 0, 0.2739], ["As", "6c", 0, 0, 0.4474], ["Te", "6c", 0, 0, 0.1935], ["S", "6c", 0, 0, 0.0884], ["S", "6c", 0, 0, 0.3629]], "relaxed_in": "r²SCAN+rVV10", "starting_structure": "a calculated one, made by putting other elements into a structure from the Materials Project or the Crystallography Open Database and relaxing it with the learned potential PET-OMat"}, "ground_state": {"method": "r²SCAN+rVV10", "program": "our DFT code", "energy_above_hull_meV_per_atom": 37, "magnetic_order": "none"}, "run_times": {"this_property": ["Our DFT code, r²SCAN+rVV10 single point with Bader charges (11 atoms, 169 k-points): 31 s on 4 vCPUs (Intel Xeon)."]}}